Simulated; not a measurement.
{"formula": "RbKRuF6", "space_group": "P312", "property": "refractive index and optical absorption", "method": {"name": "r²SCAN by independent particles, moved to HSE06's gap, without excitons, local fields, phonons or spin–orbit coupling", "program": "dft", "known_error": "We have no test on magnets, and in our tests on 54 other crystals with direct gaps over 1.2 eV, it missed the refractive index measured below the gap by 3% on average."}, "notes": ["The onsets share the error of HSE06's gap. In our one test on a magnet of a 4d or 5d metal HSE06's gap was about 2 eV wider than the measured one, and in 44 magnetic insulators of 3d metals it missed by 0.7 eV on average.", "The remaining notes are on the crystal's structure and ground state.", "r²SCAN can choose the wrong magnetic order, or give one to a crystal that really has none."], "caution": "Some of these results are doubtful; see the notes after them.", "structure": {"cell": {"a": 6.212, "c": 5.419}, "sites": [["Rb", "1a", 0, 0, 0], ["K", "1d", "1/3", "2/3", 0.5], ["Ru", "1f", "2/3", "1/3", 0.5], ["F", "6l", 0.4116, 0.0792, 0.7043]], "relaxed_in": "r²SCAN", "starting_structure": "a calculated one from the Alexandria database"}, "values": {"refractive_index_at_long_wavelengths": 1.46, "electronic_permittivity": 2.12, "refractive_index_at_589_nm": 1.47, "refractive_index_at_589_nm_by_polarisation": {"across c": 1.48, "along c": 1.46}, "birefringence_at_long_wavelengths": 0.016, "birefringence_at_589_nm": 0.018, "abbe_number": null, "onset_of_direct_absorption_at_1_per_μm_eV": 2.6, "onset_above_band_gap_eV": 0.08, "onset_of_direct_absorption_at_10_per_μm_eV": 6.41, "direct_absorption_at_589_nm_per_μm": 0, "efficiency_of_an_ideal_solar_cell_0.5_μm_thick_by_direct_absorption_percent": 1.3}, "ground_state": {"method": "r²SCAN", "program": "dft", "energy_above_hull_meV_per_atom": 55, "magnetic_order": "ferromagnetic", "kind_of_order_is_decided_in_this_method": false}, "notes_on_the_results": {"notes": ["Every transition is moved up by 1.83 eV, which makes the least direct gap 2.52 eV, as in HSE06. That is also its band gap.", "The transition across r²SCAN's least direct gap, at M, is forbidden or nearly so: its Kane energy 2|p|²/m is under 0.01 eV. No transition at that point up to 3.0 eV higher has a mean Kane energy of 1 eV.", "Some polarisation reaches 1 per μm at 2.57 eV, but from 2.64 to 6.07 eV none does, and only at 6.10 eV do they all. By axis, it is first reached at 2.59 eV across c and 6.07 eV along c. In between, the strongest absorption falls back to 0.00 per μm, at 2.84 eV.", "Up to 10 eV, the mean ε₂, smoothed by 0.1 eV, has peaks of 2.8 at 6.8 eV, 0.36 at 7.7 eV, 2.0 at 8.7 eV and 3.8 at 9.7 eV.", "The mean index rises by 0.0296 from 656 to 486 nm, for an Abbe number of 15.9, which doesn't count, since the crystal absorbs at or near those wavelengths.", "Sunlight (AM1.5G) offers 6.0 mA/cm² above the band gap of 2.52 eV, of which a film 500 nm thick on a mirror, with no reflection at its front, absorbs 0.7. With only the radiative loss of a perfect absorber with that gap, a film's efficiency would be 1.3%. That is as uncertain as the absorption near the edge.", "The shift exceeds the gap that it corrects, so the strength of the absorption near the edge is uncertain. Where that absorption is strong, the index is uncertain too, even at long wavelengths. In a magnet one shift for all transitions is crude, and those within an ion's own shell, which colour many such crystals, are missing. Its magnetic order, with its orbitals, has less symmetry than the given structure, and so adds to any difference between polarisations. Domains, or warmth, would average that part out.", "The order of its spins splits polarisations that the given structure makes alike, so the spread of the onsets is unsure, and the birefringence may owe something to that order.", "A weaker band lies below the main absorption, and the onset at 1 per μm may be either's.", "The remaining notes are on the crystal's structure and ground state.", "The magnetic order is undecided, since the lowest states are too close to rank with confidence.", "A distortion to a lower symmetry strains the crystal by up to 0.6% and shifts atoms by up to 0.03 Å, which is averaged out in the structure that is given.", "Without a U, the gap in r²SCAN of a compound with moments on an open d shell can be several times too narrow.", "The ground state leaves out spin–orbit coupling, which is strong on Ru, and can change or remove the moments, and with them the order and any gap."]}, "run_times": {"this_property": ["HSE06 single point with band energies (9 atoms, 48 k-points, bands at 1 k-point, spin-polarised): 14 s on 16 vCPUs (AMD EPYC).", "r²SCAN single point with independent-particle optics (9 atoms, 216 k-points, 80 bands, k·p interpolation between the k-points, spin-polarised): 52 s on 16 vCPUs (Intel Xeon).", "r²SCAN single point with independent-particle optics (9 atoms, 216 k-points, 1 k-point for the optics, 19 empty bands, spin-polarised): 15 s on 16 vCPUs (AMD EPYC).", "Together these used 22 vCPU-minutes."]}}